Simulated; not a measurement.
{"formula": "Nd(S2O7)(HSO4)", "space_group": "P2_1/c", "property": "Bader charges", "method": {"name": "r²SCAN, with Bader's analysis of the density", "program": "our DFT code", "known_error": "In our tests on ten compounds of lanthanides with 4f in the core, our DFT code's charge on the lanthanide was 0.03 to 0.08 e higher than VASP's, and no other element's differed by more."}, "notes": ["Sites are numbered by element in the order of the structure's list, and are given only where an element's atoms differ by 0.05 e or more.", "A Bader charge is not an oxidation state: in a salt it's usually smaller, and in an alloy it also counts how the atoms share the space.", "Our own script averages the atoms' charges, and gives any maximum of the density on a bond between two like atoms of a non-metal or metalloid to those atoms.", "The remaining notes are on the crystal's structure and ground state.", "Nd is calculated as trivalent, with its 4f electrons held in the core, so their moment and levels are left out. Its PAW file is pslibrary's, regenerated with an added f projector that was set by agreement with VASP.", "The gap in r²SCAN is usually too narrow, but the 4f levels that are left out, above all Pr's and Tb's, can really lie inside a wide gap, and make the real one narrower still."], "values": {"mean_charges_e": {"Nd": 2.45, "H": 0.68, "S": 4.06, "O": -1.39}, "charges_of_unlike_sites_e": {"S1": 4.13, "S2": 4.02, "S3": 4.04, "O1": -1.42, "O2": -1.41, "O3": -1.43, "O4": -1.39, "O5": -1.28, "O6": -1.43, "O7": -1.41, "O8": -1.32, "O9": -1.41, "O10": -1.41, "O11": -1.41}, "mean_basin_volumes_Å3": {"Nd": 16.0, "H": 1.4, "S": 3.6, "O": 16.5}}, "structure": {"cell": {"a": 8.575, "b": 10.596, "c": 11.906, "beta": 125.91}, "sites": [["Nd", "4e", 0.2427, 0.1719, 0.2248], ["H", "4e", 0.256, 0.5781, 0.3163], ["S", "4e", 0.1538, 0.0581, 0.8899], ["S", "4e", 0.2276, 0.688, 0.0816], ["S", "4e", 0.3541, 0.0601, 0.5745], ["O", "4e", 0.0372, 0.5012, 0.6827], ["O", "4e", 0.0907, 0.7299, 0.4696], ["O", "4e", 0.1512, 0.1625, 0.8095], ["O", "4e", 0.1725, 0.6458, 0.1686], ["O", "4e", 0.2208, 0.5642, 0.9957], ["O", "4e", 0.2318, 0.0938, 0.0316], ["O", "4e", 0.2527, 0.1321, 0.6161], ["O", "4e", 0.2971, 0.5422, 0.4071], ["O", "4e", 0.3559, 0.1183, 0.4656], ["O", "4e", 0.4239, 0.735, 0.1564], ["O", "4e", 0.4603, 0.5149, 0.8093]], "relaxed_in": "r²SCAN", "starting_structure": "a calculated one from the Materials Project"}, "ground_state": {"method": "r²SCAN", "program": "our DFT code", "energy_above_hull_meV_per_atom": 0, "magnetic_order_without_4f_moments": "none"}, "notes_on_the_results": {"notes": ["The basins leave out 4% of the cell, where the density is under 0.001 electrons per bohr³."]}, "run_times": {"this_property": ["Our DFT code, r²SCAN single point with Bader charges (64 atoms, 48 k-points): 78 s on 16 vCPUs (AMD EPYC)."]}}